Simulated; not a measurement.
{"material": "amorphous SiO₂/largely crystalline HfO₂ with an oxide layer of 75% Ge and 25% Pm", "family": "dipole layers between amorphous silica and largely crystalline hafnia", "design": {"dopant": "Ge", "codopant": "Pm", "share": 25}, "added_cations_1e14_per_cm2": {"Ge": 5.44, "Pm": 1.81}, "method": "Learned potentials made this structure. NEP89 quenched the two films, and PET-MAD relaxed them, and then, with every mass set to 25 u, melted the middle of the stack at 5000 K, held it at 3200 K for 4.5 ps, cooled it to 1400 K in 9 ps and then to 100 K, and relaxed it. r²SCAN in our DFT code at 500 eV (PAW, Γ point, dipole correction) then relaxed it for up to 12 steps, towards 0.12 eV/Å. Atoms tagged 0 stayed where the potentials put them, and those tagged 2 moved as one body. The undoped stacks' and crystalline oxides' values were calculated beforehand in our DFT code, with the same PAW files. A threshold shift is the vacuum step of a blank, which is the same stack with a layer of HfO₂, less this stack's. The learned potential is poor for open 4f shells, so it melted La in place of Pm, and only the DFT relaxation tells the two apart. There Pm is trivalent, with its 4f electrons held in the core, so their levels are left out of the gap.", "check_against_measurements": "This method missed its check: for six elements, differences between mean shifts were 0.32 V off, where 0.25 was allowed and predicting no change gives 0.44. That supports a large change's direction, and not its size. The other quantities are unchecked. No measured shift was compared for Ge. No measured shift was compared for Pm.", "limits": "There is no silicon channel, gate metal or fixed charge, and the layer was put at the interface by hand. The potentials have no explicit long-range electrostatics. PET-MAD's energies favour large dipoles more than r²SCAN's do, so it probably exaggerates differences between layers. The slab's free faces can set its gap. The melt's height is fixed by an assumed volume for each oxide, which the added thickness mostly repeats.", "note": "This is one small glass. Its step scatters from glass to glass by 0.6 to 1.2 V, depending on the layer, so only the mean of many is a prediction. A state's shares are as our DFT code divides it among the atoms, and another division would give other shares.", "caution": "Some of these results are doubtful; see the notes after them.", "zero_of_the_shifts": "The blank only adds HfO₂ to HfO₂, which should shift nothing, yet its vacuum step lies 0.26 ± 0.05 V from that of the stack with no layer, for an unknown cause. So the zero of these shifts is unsure by about that much, and those from the blank were mostly more negative than the measured ones. This layer's mean shift is negative from the blank and positive from the stack with no layer, so the calculation doesn't show which way it moves a threshold.", "threshold_shift_of_all_cells_V": {"mean": -0.128, "standard_error": 0.075, "cells": 126, "mean_from_the_stack_with_no_layer": 0.147}, "r2SCAN": {"vacuum_step_hafnia_less_silica_eV": -1.101, "slab_gap_eV": 3.882, "highest_filled_state_shares": {"Si": 0.0, "O": 0.95, "Hf": 0.05, "Ge": 0.0, "Pm": 0.0}, "lowest_empty_state_shares": {"Si": 0.09, "O": 0.6, "Hf": 0.01, "Ge": 0.29, "Pm": 0.01}, "threshold_shift_V": -0.379, "largest_force_left_eV_per_angstrom": 0.093, "dopants": {"Ge": {"effective_coordination_number": 3.87, "oxygen_bond_angstrom": 1.752, "share_of_its_oxygens_on_Si": 0.43, "share_of_its_oxygens_on_Hf": 0.48}, "Pm": {"effective_coordination_number": 5.16, "oxygen_bond_angstrom": 2.338, "share_of_its_oxygens_on_Si": 0.45, "share_of_its_oxygens_on_Hf": 0.64}}, "Si_O_Si_bridges": 36, "oxygens_on_one_Si": 24, "O_O_bonds": 0}, "structure_from_the_learned_potentials": {"cell_angstrom": [10.5, 10.5, 29.0], "elements": "Si O Si O O O O O O Si O O Si O O O Si O O O Si O O O Si O O O O O Si O Si Si Si Si Si Si O O O O O Si Si O O O Si O O Si O Si Si O O Si O Si O O O O Si O O O O O Si O O Hf O O O O O O O O Hf Hf O Hf O O Hf O O O O O O O O O Hf Hf Hf Hf Hf Hf Hf O Hf O O O O O Hf Hf Hf Hf O O O Hf O O O Hf O O O Hf O O O O O Hf Hf O O O O Hf O Hf O O O Ge O O Ge O Ge O O O O O O O O O Ge Pm Ge O O Ge Pm", "tags": "00101001100001000111111100000101000011100011011011010110011001000110111021122122111211212121211222121211122111121121221122221122221212211212122111111111111111111111111", "positions_angstrom": [[4.132, 8.754, 5.805], [2.688, 8.373, 5.103], [3.004, 0.589, 14.529], [7.721, 10.191, 6.166], [1.48, 0.244, 14.821], [3.812, 10.216, 6.413], [1.936, 1.716, 5.924], [2.468, 2.916, 10.63], [6.136, 10.208, 13.396], [5.612, 3.394, 6.517], [0.353, 2.418, 8.013], [10.269, 0.332, 6.519], [8.254, 7.881, 8.34], [5.162, 4.615, 10.349], [8.756, 3.938, 7.776], [3.432, 5.638, 8.223], [9.342, 2.672, 8.607], [2.399, 0.498, 10.672], [4.065, 10.26, 18.021], [6.928, 6.493, 11.908], [3.364, 7.758, 11.472], [7.923, 5.583, 14.548], [0.514, 2.192, 12.738], [1.326, 6.275, 9.782], [0.407, 1.832, 6.475], [3.043, 1.366, 8.193], [9.001, 9.326, 8.323], [4.945, 4.82, 6.094], [0.233, 7.231, 5.425], [1.191, 5.298, 12.361], [9.237, 6.753, 5.863], [3.494, 7.738, 9.864], [8.638, 3.799, 6.149], [2.546, 6.866, 8.848], [3.883, 5.871, 6.668], [1.753, 7.31, 5.951], [0.803, 6.494, 11.298], [9.611, 7.743, 16.397], [7.097, 2.958, 10.38], [9.83, 2.774, 5.648], [2.514, 5.866, 5.773], [5.71, 3.415, 8.121], [3.197, 1.315, 13.109], [5.0, 9.121, 13.667], [7.04, 8.724, 5.947], [8.3, 8.14, 15.549], [3.865, 9.722, 14.63], [8.46, 1.379, 8.129], [5.679, 3.18, 9.707], [3.639, 1.542, 15.726], [4.424, 7.41, 6.693], [8.246, 7.307, 11.38], [5.634, 8.903, 5.143], [6.819, 4.392, 14.462], [1.708, 6.772, 15.829], [9.16, 6.843, 7.486], [8.917, 5.226, 5.435], [3.154, 1.657, 9.775], [7.91, 7.441, 9.815], [3.354, 1.25, 6.624], [6.888, 8.104, 7.469], [9.717, 6.599, 11.439], [7.098, 3.296, 5.852], [4.581, 2.198, 6.113], [8.854, 0.055, 7.279], [8.214, 8.256, 19.979], [9.57, 2.831, 10.176], [1.863, 7.658, 7.57], [8.394, 8.648, 12.22], [3.94, 6.205, 12.1], [8.408, 2.712, 11.314], [8.114, 7.74, 5.2], [9.165, 1.508, 23.842], [6.756, 6.92, 15.648], [2.673, 6.693, 14.501], [6.356, 1.506, 23.893], [9.166, 5.01, 23.84], [0.109, 9.467, 19.592], [1.426, 3.257, 22.081], [3.921, 8.507, 23.844], [6.323, 0.743, 16.332], [6.746, 10.065, 18.97], [0.034, 0.448, 16.122], [10.46, 10.255, 23.469], [5.289, 1.463, 20.226], [4.694, 10.105, 19.931], [3.916, 1.513, 23.838], [8.126, 5.16, 20.235], [7.793, 1.508, 22.37], [4.809, 2.586, 17.801], [3.957, 6.756, 21.884], [3.7, 5.738, 18.056], [9.172, 8.509, 23.843], [4.752, 1.902, 10.028], [2.275, 7.836, 16.863], [3.913, 5.01, 23.844], [6.355, 5.006, 23.894], [3.951, 3.264, 21.884], [7.967, 1.914, 16.492], [5.21, 6.757, 23.469], [8.052, 10.321, 13.206], [2.545, 5.008, 22.368], [4.293, 3.03, 19.766], [8.844, 3.34, 19.653], [4.447, 6.256, 19.816], [6.676, 3.258, 22.08], [10.463, 6.757, 23.465], [1.638, 5.247, 16.474], [6.335, 7.302, 17.586], [10.4, 4.673, 19.245], [2.264, 3.207, 18.333], [9.202, 3.256, 21.886], [1.646, 8.935, 18.498], [1.716, 5.232, 18.556], [7.793, 5.008, 22.369], [8.934, 10.493, 19.55], [9.205, 10.256, 21.885], [1.106, 5.008, 23.891], [5.591, 7.786, 14.358], [9.52, 6.566, 19.664], [1.106, 1.506, 23.897], [6.362, 8.509, 23.895], [6.679, 10.256, 22.077], [5.206, 3.258, 23.467], [5.458, 4.653, 19.943], [8.302, 1.222, 11.918], [6.681, 6.759, 22.083], [5.213, 10.256, 23.468], [1.429, 10.258, 22.081], [3.956, 10.254, 21.886], [1.471, 0.495, 17.742], [9.206, 6.759, 21.883], [7.989, 1.598, 20.316], [2.548, 8.508, 22.369], [2.542, 1.508, 22.37], [2.698, 1.467, 20.189], [2.798, 5.03, 20.294], [1.432, 6.759, 22.075], [0.958, 7.015, 19.126], [10.456, 3.256, 23.47], [10.02, 2.416, 15.998], [7.798, 8.508, 22.37], [1.113, 8.506, 23.892], [2.939, 8.778, 20.049], [8.594, 3.839, 12.416], [5.645, 5.356, 11.812], [10.357, 1.85, 19.571], [5.446, 8.088, 19.981], [4.782, 0.993, 17.014], [10.466, 9.016, 16.873], [6.804, 8.33, 18.876], [5.805, 5.005, 15.63], [7.486, 2.991, 14.814], [2.883, 3.938, 14.013], [8.906, 0.336, 14.887], [7.918, 3.213, 17.93], [0.137, 6.937, 15.385], [1.784, 7.716, 11.856], [9.112, 6.882, 17.696], [8.976, 0.532, 17.639], [1.464, 1.753, 18.962], [3.763, 4.033, 16.214], [2.695, 5.437, 13.281], [4.305, 8.78, 12.212], [5.805, 4.303, 13.158], [1.948, 1.766, 11.932], [10.094, 3.798, 14.069]]}, "structure_after_r2SCAN": {"cell_angstrom": [10.5, 10.5, 29.0], "elements": "Si O Si O O O O O O Si O O Si O O O Si O O O Si O O O Si O O O O O Si O Si Si Si Si Si Si O O O O O Si Si O O O Si O O Si O Si Si O O Si O Si O O O O Si O O O O O Si O O Hf O O O O O O O O Hf Hf O Hf O O Hf O O O O O O O O O Hf Hf Hf Hf Hf Hf Hf O Hf O O O O O Hf Hf Hf Hf O O O Hf O O O Hf O O O Hf O O O O O Hf Hf O O O O Hf O Hf O O O Ge O O Ge O Ge O O O O O O O O O Ge Pm Ge O O Ge Pm", "tags": "00101001100001000111111100000101000011100011011011010110011001000110111021122122111211212121211222121211122111121121221122221122221212211212122111111111111111111111111", "positions_angstrom": [[4.132, 8.754, 5.805], [2.688, 8.373, 5.103], [2.977, 0.661, 14.519], [7.721, 10.191, 6.166], [1.46, 0.268, 14.799], [3.812, 10.216, 6.413], [1.936, 1.716, 5.924], [2.441, 2.974, 10.614], [6.142, 10.134, 13.382], [5.612, 3.394, 6.517], [0.353, 2.418, 8.013], [10.269, 0.332, 6.519], [8.254, 7.881, 8.34], [5.168, 4.632, 10.336], [8.756, 3.938, 7.776], [3.432, 5.638, 8.223], [9.342, 2.672, 8.607], [2.322, 0.563, 10.677], [4.024, 10.325, 18.002], [6.896, 6.529, 11.91], [3.333, 7.746, 11.482], [7.838, 5.589, 14.567], [0.504, 2.277, 12.78], [1.335, 6.247, 9.781], [0.407, 1.832, 6.475], [3.043, 1.366, 8.193], [9.001, 9.326, 8.323], [4.945, 4.82, 6.094], [0.233, 7.231, 5.425], [1.178, 5.258, 12.383], [9.237, 6.753, 5.863], [3.484, 7.738, 9.873], [8.638, 3.799, 6.149], [2.546, 6.866, 8.848], [3.883, 5.871, 6.668], [1.753, 7.31, 5.951], [0.793, 6.444, 11.298], [9.5, 7.716, 16.395], [7.079, 2.931, 10.362], [9.83, 2.774, 5.648], [2.514, 5.866, 5.773], [5.71, 3.415, 8.121], [3.17, 1.379, 13.096], [4.949, 9.12, 13.688], [7.04, 8.724, 5.947], [8.169, 8.105, 15.576], [3.869, 9.814, 14.65], [8.46, 1.379, 8.129], [5.659, 3.187, 9.708], [3.573, 1.633, 15.726], [4.424, 7.41, 6.693], [8.25, 7.286, 11.378], [5.634, 8.903, 5.143], [6.766, 4.373, 14.454], [1.611, 6.746, 15.808], [9.16, 6.843, 7.486], [8.917, 5.226, 5.435], [3.112, 1.695, 9.776], [7.918, 7.425, 9.81], [3.354, 1.25, 6.624], [6.888, 8.104, 7.469], [9.71, 6.56, 11.427], [7.098, 3.296, 5.852], [4.581, 2.198, 6.113], [8.854, 0.055, 7.279], [8.104, 8.216, 19.987], [9.56, 2.829, 10.173], [1.863, 7.658, 7.57], [8.434, 8.636, 12.199], [3.927, 6.205, 12.107], [8.388, 2.727, 11.304], [8.114, 7.74, 5.2], [9.069, 1.491, 23.833], [6.635, 6.882, 15.674], [2.541, 6.737, 14.46], [6.26, 1.489, 23.884], [9.07, 4.993, 23.831], [-0.016, 9.404, 19.576], [1.33, 3.24, 22.072], [3.825, 8.49, 23.834], [6.256, 0.823, 16.297], [6.677, 10.046, 18.943], [-0.009, 0.423, 16.083], [10.364, 10.238, 23.46], [5.204, 1.48, 20.212], [4.599, 10.131, 19.918], [3.82, 1.496, 23.829], [8.047, 5.134, 20.229], [7.697, 1.49, 22.361], [4.748, 2.646, 17.8], [3.861, 6.739, 21.875], [3.631, 5.651, 18.038], [9.076, 8.492, 23.834], [4.711, 1.929, 10.037], [2.182, 7.79, 16.863], [3.817, 4.993, 23.835], [6.259, 4.989, 23.885], [3.855, 3.247, 21.875], [7.937, 1.924, 16.492], [5.114, 6.74, 23.46], [8.045, 10.301, 13.168], [2.449, 4.991, 22.359], [4.213, 3.056, 19.766], [8.772, 3.319, 19.656], [4.342, 6.265, 19.794], [6.58, 3.24, 22.071], [10.367, 6.74, 23.456], [1.599, 5.211, 16.426], [6.226, 7.243, 17.626], [10.317, 4.645, 19.235], [2.173, 3.178, 18.296], [9.106, 3.239, 21.877], [1.522, 8.888, 18.489], [1.619, 5.196, 18.53], [7.697, 4.99, 22.36], [8.836, 10.482, 19.52], [9.109, 10.239, 21.876], [1.01, 4.991, 23.882], [5.462, 7.761, 14.4], [9.435, 6.538, 19.677], [1.01, 1.489, 23.888], [6.266, 8.492, 23.886], [6.583, 10.239, 22.068], [5.109, 3.24, 23.458], [5.362, 4.687, 20.005], [8.31, 1.244, 11.93], [6.585, 6.742, 22.074], [5.117, 10.238, 23.459], [1.333, 10.241, 22.072], [3.86, 10.237, 21.877], [1.39, 0.452, 17.739], [9.11, 6.742, 21.874], [7.907, 1.578, 20.303], [2.452, 8.491, 22.36], [2.446, 1.491, 22.361], [2.621, 1.45, 20.177], [2.696, 5.014, 20.271], [1.336, 6.742, 22.066], [0.875, 6.972, 19.127], [10.36, 3.239, 23.46], [9.974, 2.386, 15.938], [7.702, 8.49, 22.362], [1.017, 8.489, 23.883], [2.845, 8.775, 20.01], [8.552, 3.882, 12.377], [5.637, 5.364, 11.808], [10.29, 1.826, 19.564], [5.342, 8.101, 19.994], [4.725, 1.061, 17.001], [10.37, 8.992, 16.841], [6.703, 8.307, 18.888], [5.706, 4.928, 15.608], [7.533, 3.012, 14.783], [3.014, 3.981, 14.051], [8.881, 0.26, 14.86], [7.869, 3.221, 17.913], [0.025, 6.885, 15.401], [1.753, 7.683, 11.851], [9.023, 6.87, 17.71], [8.927, 0.538, 17.615], [1.395, 1.723, 18.941], [3.681, 4.036, 16.258], [2.683, 5.438, 13.297], [4.231, 8.791, 12.243], [5.807, 4.272, 13.118], [1.916, 1.848, 11.935], [9.953, 3.77, 14.064]]}, "notes_on_the_results": {"known_limit": "Where our DFT code holds a lanthanide's 4f shell in the core, it uses pslibrary's PAW files with an added f projector. That projector was set by agreement with VASP, so a repeat in VASP isn't wholly independent. "}, "run_times": ["melt and quench of 2 cells with the learned potential PET-MAD, 64 runs (167 atoms): 2,065 to 4,726 s each on 4 vCPUs (AMD EPYC, Intel Xeon).", "r²SCAN relaxation in our DFT code, 127 runs (167 atoms): 105 to 1,175 s each on 16 vCPUs (AMD EPYC, Intel Xeon).", "HSE06 single point in our DFT code, 4 runs (167 atoms): 451 to 855 s each on 16 vCPUs (AMD EPYC)."]}